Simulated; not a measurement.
{"formula": "SnB2O3F2", "space_group": "P31m", "property": "point defect", "of": {"defect": "S on F's site"}, "method": {"name": "HSE06 supercell at one k-point, with the atoms held where r²SCAN+rVV10 left them after a search in PBEsol, and corrected for its size", "program": "VASP 6.6.1, with our DFT code for the band gap and the permittivities, and pydefect 0.10.1 for the correction", "known_error": "Only two deep acceptors' levels were checked, which were 0.06 and 0.13 eV deeper than measured; it binds localised holes less deeply than our study in r²SCAN, by up to 2 eV in the widest gaps."}, "notes": ["Charges from +3 to −1 were calculated, in a supercell of 96 atoms whose images lie 10.1 Å apart. There, at one mean-value k-point, away from Γ, VASP relaxed 14 defect structures with PBEsol, and then, with r²SCAN+rVV10, the best at each charge that the defect held. A relaxation stops, often at its first step in the second functional, once it is predicted to gain under 4 meV more in the first or 8 meV in the second, and that gain is counted. One that runs out of steps may have up to 50 meV left. The size correction (after Kumagai and Oba) uses a static permittivity of 8.9 to 12.7 by axis.", "Only the nearest neighbours are listed, so longer bonds may be left out.", "The remaining notes are on the crystal's structure and ground state.", "The gap in r²SCAN+rVV10 is typically 20 to 30% too narrow, by our tests."], "caution": "Some of these results are doubtful; see the notes after them.", "values": {"host_band_gap_eV": 5.8, "stable_charges": [0, -1], "further_charges_may_be_stable": true, "transition_levels": [{"charges": "0/-1", "above_valence_band_eV": 1.77, "below_conduction_band_eV": 4.03}]}, "structure": {"cell": {"a": 4.497, "c": 4.67}, "sites": [["Sn", "1a", 0, 0, 0], ["B", "2b", "1/3", "2/3", 0.4104], ["O", "3c", 0.3924, 0, 0.3059], ["F", "2b", "1/3", "2/3", 0.7148]], "relaxed_in": "r²SCAN+rVV10", "starting_structure": "a calculated one from the Open Quantum Materials Database"}, "ground_state": {"method": "r²SCAN+rVV10", "program": "our DFT code", "energy_above_hull_meV_per_atom": 0, "magnetic_order": "none"}, "notes_on_the_results": {"notes": ["VASP then ran HSE06 on three of the defect's structures and on the perfect cell, with the atoms held. Those are the states that were stable in r²SCAN or might become so, and the hybrid hasn't tested any other charge. The valence-band top is the perfect cell's highest level, moved by r²SCAN's step from its k-point to the true top, and the gap of 5.8 eV is HSE06's by our DFT code. These values leave out spin–orbit coupling, which narrows the ground state's gap by 0.05 eV.", "As the Fermi level rises through the gap, the defect's charge goes from 0 to −1. (0/−1) lies 1.77 eV above the valence-band top and 4.03 eV below the conduction-band bottom. No positive state was found to be stable in the gap (but no starting structure put a second hole into the first one's distortion).", "Counting from the valence-band top, the study from r²SCAN+rVV10's energies, in the same gap, has (0/−1) at 2.18 eV. That study's energy at a charge of 0 isn't plain r²SCAN's, whose self-interaction tends to spread a carrier. The trapped hole's energy is taken from its orbital, as calculated in the same structure without that carrier.", "At a charge of −1, it has 1 B at 1.89 Å and 3 Sn at 2.67 Å, where F had 1 B at 1.42 Å, and lies 0.4 Å off the site. At a charge of 0, with one unpaired electron and 71% of the atoms' spin on one S and one Sn, it has 1 B at 1.92 Å and 3 Sn at 2.62 to 2.81 Å, where F had 1 B at 1.42 Å and 2 Sn at 2.92 Å, and lies 0.4 Å off the site.", "With self-interaction taken out, the study in r²SCAN traps a hole 2.18 eV from the valence-band top, at a charge of 0. Methods can differ by half an eV or more on such a carrier, even on one structure.", "At a charge of +1, r²SCAN+rVV10's own state would be stable. It is left out, since this method can't put a further hole's energy on the same footing as the trapped first one's, so the defect may well turn positive.", "HSE06 often makes so wide a gap too narrow, by a few tenths of an eV or, in the widest, by over 2 eV, so levels may lie further from one edge or both than is given, and one just inside the true gap may be missed."]}, "run_times": {"this_property": ["Our DFT code, r²SCAN single point (8 atoms, 5×5×5 k-mesh): 3 s on 4 vCPUs (Intel Xeon 6975P-C).", "Our DFT code, r²SCAN single point (8 atoms, 648 k-points): 11 s on 4 vCPUs (Intel Xeon).", "Our DFT code, r²SCAN single point with band energies, 3 runs (8 atoms): from 6 s (5×5×5 k-mesh, bands at 24 k-points) to 11 s (5×5×5 k-mesh, bands at 108 k-points) on 4 vCPUs (Intel Xeon), summing to 24 s.", "Our DFT code, HSE06 single point with band energies (8 atoms, 81 k-points, bands at 3 k-points): 16 s on 16 vCPUs (Intel Xeon).", "Our DFT code, r²SCAN DFPT Γ-point phonons, permittivity and Born charges with their ground state (8 atoms, 5×5×5 k-mesh, further k-points of its own for the field's response): 33 s on 4 vCPUs (Intel Xeon).", "pydefect, finite-size charge corrections, 24 runs: 2 to 4 s each on 4 vCPUs (AMD EPYC), summing to 62 s.", "Its runs, timed or not, include those on the perfect crystal, and the semilocal search for the defect's structures."]}}